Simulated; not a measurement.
{"material": "GaN with Fe on 16.7% of the cation sites, stress-free", "series": ["GaN with 8 X on cation sites, in a cell of 48 formula units, stress-free: the element X changes", "GaN with n Fe on cation sites, in a cell of 48 formula units, stress-free: the number n changes"], "method": "Plane-wave PAW DFT in our DFT code, with static nuclei, in a neutral periodic cell of 48 formula units, Ga40Fe8N48. Structures were searched with the learned potential PET-MAD, which also proposed the steps, and relaxed on r²SCAN+rVV10's forces at the k-point (¼, ¼, ¼). Values in r²SCAN, PBEsol and LDA are each relaxed again in that functional, on its own lattice, and HSE06's are single points on the r²SCAN+rVV10 structures. Energies, gaps and charges are taken on four k-points that include Γ, after a search for lower electronic states, which also tries spin in the main method, and in the others if the gap is narrow. A gap is between the last filled and the first empty level there, a defect's included. The smooth cutoff is centred at 570 eV, or 510 eV in HSE06. The cell's size and c/a are free, and it keeps its hexagonal or cubic shape. The cations are in one fixed quasi-random arrangement. The moments of Fe start high and parallel, and there is no Hubbard U. The search for lower states seldom changes that order, though opposed moments can lie lower, and by unlike amounts in different structures. Coordinations are Hoppe's effective ones, with their weighted bond lengths. The layered structure is the wurtzite's own cell, relaxed with each column's mean buckling held at zero, so it needn't be a minimum. Rock salt and zinc blende have a quasi-random arrangement of their own. Two cells' levels are lined up by the mean electrostatic potential at their N atoms. There is no vibrational, surface or interface energy.", "known_errors": ["The checks against measurements give mean differences, for r²SCAN+rVV10 unless another method is named. Our marks were set beforehand. A value's is in brackets, and changes between compositions or stresses have to be within 50% of their size, with 80% going the right way.", "The lattice constant a, against AlScN and GaScN films: 0.8% off on 13 values (mark 1%); the changes are 31% off; 9 of 9 go the right way. This met our marks.", "The ratio c/a, against AlScN, AlBN, GaScN and ZnMgO films: 0.9% off on 20 values (mark 1.5%); the changes are 33% off; 12 of 12 go the right way. This met our marks.", "The HSE06 gap, against AlScN, AlBN, AlYN and ZnMgO films: 12% off on 13 values (mark 10%); the changes are 39% off; 7 of 8 go the right way. This missed our marks.", "The dopant's share past which rock salt is lower than wurtzite, against where it first appears in films: 33% off on 4 values (mark 25%). This missed our marks. It's 49% against 35 to 40% in AlScN, 37% against 58% in ZnMgO, and 19% against 30% in AlCrN.", "Other dopants weren't checked, nor the effects of vacancies or strain.", "VASP's r²SCAN+rVV10 differs by 1% on 7 energies (of 339 meV per formula unit on average).", "In undoped crystals, on 33 energies (of 350 meV per formula unit on average), the differences from the RPA are 3% for r²SCAN+rVV10, 5% for r²SCAN, 9% for PBEsol, 6% for LDA and 4% for HSE06.", "A doped cell's stress-free phases are searched twice, the second time harder. So a lower form may remain.", "Another quasi-random arrangement of the dopants changed 36 energies between phases by 5% on average, and 27 meV per formula unit at most."], "doubts": ["Some of these results are doubtful; see the notes after them."], "lowest_of_these": {"r²SCAN+rVV10": "wurtzite", "r²SCAN": "wurtzite", "PBEsol": "zinc blende", "HSE06": "wurtzite"}, "phases": {"wurtzite": {"search": "PET-MAD relaxed 51 starts, of which 51 kept this phase, and r²SCAN+rVV10 refined 2.", "r²SCAN+rVV10": {"a_A": 3.187, "c_A": 5.181, "c_over_a": 1.626, "mean_u": 0.377, "least_and_most_buckling_of_a_column_A": [0.62, 0.64], "volume_per_cation_site_A3": 22.78, "by_element": {"Ga": {"coordination": 4.0, "bond_A": 1.945, "bader_charge_e": 1.67}, "Fe": {"coordination": 4.0, "bond_A": 1.967, "bader_charge_e": 1.55}, "N": {"coordination": 4.0, "bond_A": 1.948, "bader_charge_e": -1.65}}, "moment_muB": 40.0}, "r²SCAN": {"a_A": 3.194, "c_A": 5.191}, "PBEsol": {"a_A": 3.188, "c_A": 5.187}, "gap_eV": {"r²SCAN+rVV10": 0.86, "r²SCAN": 0.87, "PBEsol": 0.0, "HSE06": 2.32}}, "layered hexagonal (held flat)": {"r²SCAN+rVV10": {"a_A": 3.324, "c_A": 4.643, "c_over_a": 1.397, "mean_u": 0.5, "least_and_most_buckling_of_a_column_A": [0.0, 0.0], "volume_per_cation_site_A3": 22.21, "by_element": {"Ga": {"coordination": 3.6, "bond_A": 1.949, "bader_charge_e": 1.71}, "Fe": {"coordination": 3.8, "bond_A": 1.986, "bader_charge_e": 1.55}, "N": {"coordination": 3.7, "bond_A": 1.955, "bader_charge_e": -1.68}}, "moment_muB": 40.0}, "r²SCAN": {"a_A": 3.325, "c_A": 4.68}, "PBEsol": {"a_A": 3.328, "c_A": 4.637}, "gap_eV": {"r²SCAN+rVV10": 0.45, "r²SCAN": 0.53, "PBEsol": 0.06, "HSE06": 1.76}, "last_filled_and_first_empty_levels'_shifts_from_the_wurtzite_phase_eV": {"HSE06": [0.29, -0.27]}}, "rock salt": {"search": "PET-MAD relaxed 51 starts, of which 51 kept this phase, and r²SCAN+rVV10 refined 2.", "r²SCAN+rVV10": {"a_A": 4.218, "volume_per_cation_site_A3": 18.76, "by_element": {"Ga": {"coordination": 6.0, "bond_A": 2.104, "bader_charge_e": 1.76}, "Fe": {"coordination": 6.0, "bond_A": 2.131, "bader_charge_e": 1.59}, "N": {"coordination": 6.0, "bond_A": 2.108, "bader_charge_e": -1.73}}, "moment_muB": 38.3}, "r²SCAN": {"a_A": 4.227}, "PBEsol": {"a_A": 4.209}, "gap_eV": {"r²SCAN+rVV10": 0.0, "r²SCAN": 0.0, "PBEsol": 0.0, "HSE06": 0.96}, "last_filled_and_first_empty_levels'_shifts_from_the_wurtzite_phase_eV": {"HSE06": [0.48, -0.87]}}, "zinc blende": {"search": "PET-MAD relaxed 51 starts, of which 51 kept this phase, and r²SCAN+rVV10 refined 2.", "r²SCAN+rVV10": {"a_A": 4.5, "volume_per_cation_site_A3": 22.78, "by_element": {"Ga": {"coordination": 4.0, "bond_A": 1.945, "bader_charge_e": 1.65}, "Fe": {"coordination": 4.0, "bond_A": 1.967, "bader_charge_e": 1.53}, "N": {"coordination": 4.0, "bond_A": 1.948, "bader_charge_e": -1.63}}, "moment_muB": 40.0}, "r²SCAN": {"a_A": 4.509}, "PBEsol": {"a_A": 4.495}, "gap_eV": {"r²SCAN+rVV10": 0.7, "r²SCAN": 0.72, "PBEsol": 0.03, "HSE06": 2.0}, "last_filled_and_first_empty_levels'_shifts_from_the_wurtzite_phase_eV": {"HSE06": [0.01, -0.3]}}}, "r²SCAN+rVV10_structure_of_the_wurtzite_phase": {"cell_A": [[9.56, 0.0, 0.0], [0.0, 11.039, 0.0], [0.0, 0.0, 10.362]], "fractional_positions": {"Ga": "0.9998 0.0003 0.0006; 0.1663 0.2497 0.0001; 0.0000 0.1663 0.2505; 0.1656 0.4156 0.2496; 0.9996 0.0002 0.5005; 0.1660 0.2497 0.5005; 0.9996 0.1665 0.7503; 0.1657 0.4159 0.7504; 0.0001 0.5002 0.9997; 0.1660 0.7504 0.9999; 0.0003 0.6669 0.2506; 0.1665 0.9169 0.2499; 0.0001 0.5003 0.5008; 0.1660 0.7507 0.5004; 0.9998 0.6664 0.7503; 0.1658 0.9174 0.7507; 0.3330 0.0002 0.0000; 0.4997 0.2497 0.0002; 0.3328 0.1669 0.2498; 0.5002 0.4155 0.2492; 0.5004 0.2492 0.4999; 0.3328 0.1668 0.7502; 0.3327 0.4995 0.9990; 0.5002 0.7503 0.9994; 0.4997 0.9176 0.2499; 0.5005 0.7508 0.5001; 0.5002 0.9176 0.7499; 0.8335 0.2503 0.0001; 0.6669 0.1668 0.2504; 0.6674 0.0001 0.5001; 0.8335 0.2497 0.5004; 0.6672 0.1664 0.7500; 0.8337 0.4164 0.7501; 0.6665 0.5000 0.9993; 0.8337 0.7499 0.0001; 0.8337 0.9169 0.2505; 0.6671 0.4999 0.5001; 0.8339 0.7502 0.5006; 0.6672 0.6670 0.7500; 0.8337 0.9165 0.7500", "Fe": "0.3332 0.0002 0.4999; 0.5011 0.4157 0.7494; 0.3330 0.6658 0.2488; 0.3334 0.4990 0.4973; 0.3333 0.6680 0.7494; 0.6669 0.0001 0.0002; 0.8342 0.4166 0.2505; 0.6672 0.6670 0.2506", "N": "0.0000 0.0002 0.1887; 0.1660 0.2493 0.1883; 0.9996 0.1663 0.4387; 0.1643 0.4156 0.4375; 0.9996 0.0005 0.6887; 0.1659 0.2493 0.6886; 0.9997 0.1666 0.9386; 0.1659 0.4160 0.9389; 0.0014 0.5011 0.1878; 0.1651 0.7511 0.1880; 0.9999 0.6664 0.4387; 0.1647 0.9166 0.4379; 0.9998 0.5000 0.6889; 0.1643 0.7518 0.6885; 0.0000 0.6665 0.9384; 0.1662 0.9171 0.9390; 0.3328 0.0006 0.1884; 0.5000 0.2488 0.1885; 0.3329 0.1685 0.4378; 0.5023 0.4155 0.4376; 0.3328 0.0000 0.6896; 0.5002 0.2475 0.6878; 0.3330 0.1668 0.9386; 0.4997 0.4164 0.9393; 0.3328 0.4974 0.1881; 0.5000 0.7530 0.1867; 0.3332 0.6694 0.4397; 0.5018 0.9167 0.4381; 0.3298 0.4980 0.6888; 0.5020 0.7515 0.6883; 0.3328 0.6666 0.9395; 0.4985 0.9165 0.9378; 0.6671 0.0004 0.1898; 0.8337 0.2485 0.1882; 0.6673 0.1665 0.4387; 0.8337 0.4164 0.4400; 0.6675 0.0000 0.6885; 0.8334 0.2500 0.6887; 0.6666 0.1684 0.9380; 0.8336 0.4169 0.9384; 0.6645 0.4989 0.1867; 0.8351 0.7509 0.1882; 0.6671 0.6666 0.4400; 0.8336 0.9164 0.4389; 0.6685 0.5008 0.6884; 0.8338 0.7501 0.6888; 0.6669 0.6668 0.9382; 0.8349 0.9159 0.9381"}}, "notes_on_the_results": {"doubts": ["In the wurtzite phase our DFT code warned of lower_energy_magnetic_state.", "The search for electronic states lowered the layered phase by 0.58 eV a cell in LDA. The lower energy is used, but the atoms weren't relaxed again in that state.", "In the layered phase our DFT code warned of changed_order.", "The cell's net moment differs between the layered phase and the wurtzite phase, at 2 against 32 μB in LDA, so the energy between them includes a change of spins.", "In LDA the layered phase and the wurtzite phase ended in unlike magnetic orders, so the energy between them can be far from that within either order.", "The cell's net moment differs between the rock salt phase and the wurtzite phase, at 38 against 40 μB in r²SCAN+rVV10, 38 against 40 μB in r²SCAN, 25 against 39 μB in PBEsol and 15 against 32 μB in LDA, so the energy between them includes a change of spins.", "In r²SCAN+rVV10 the rock salt phase has almost no gap, for which these k-points are few.", "The search for electronic states lowered the zinc blende phase by 1.47 eV a cell in LDA. The lower energy is used, but the atoms weren't relaxed again in that state.", "In the zinc blende phase our DFT code warned of changed_order and lower_energy_magnetic_state.", "The cell's net moment differs between the zinc blende phase and the wurtzite phase, at 34 against 39 μB in PBEsol and 0 against 32 μB in LDA, so the energy between them includes a change of spins.", "In LDA the zinc blende phase and the wurtzite phase ended in unlike magnetic orders, so the energy between them can be far from that within either order."]}, "run_times": ["one phase's search with PET-MAD, and its r²SCAN+rVV10 relaxations in our DFT code, 6 runs (96 atoms): 239 to 390 s each on 8 vCPUs (AMD EPYC 9755, Intel Xeon).", "one route's r²SCAN+rVV10 relaxations and elastic bands in our DFT code, with starts and steps from PET-MAD (96 atoms): 2,123 s on 8 vCPUs (AMD EPYC 9755).", "r²SCAN+rVV10 single points in our DFT code, with a search for lower electronic states and Bader charges (96 atoms): 1,954 s on 8 vCPUs (AMD EPYC 9755).", "the phases, bands and saddle relaxed again in r²SCAN, in our DFT code, with steps from PET-MAD (96 atoms): 1,536 s on 8 vCPUs (AMD EPYC 9755).", "r²SCAN single points in our DFT code, with a search for lower electronic states (96 atoms): 1,761 s on 8 vCPUs (AMD EPYC 9755).", "the phases, bands and saddle relaxed again in PBEsol, in our DFT code, with steps from PET-MAD (96 atoms): 5,071 s on 8 vCPUs (AMD EPYC 9755).", "PBEsol single points in our DFT code, with a search for lower electronic states (96 atoms): 2,909 s on 8 vCPUs (AMD EPYC 9755).", "the phases, bands and saddle relaxed again in LDA, in our DFT code, with steps from PET-MAD (96 atoms): 11,549 s on 8 vCPUs (AMD EPYC 9755).", "LDA single points in our DFT code, with a search for lower electronic states (96 atoms): 2,970 s on 8 vCPUs (AMD EPYC 9755).", "HSE06 single points in our DFT code, with a search for lower electronic states (96 atoms): 128 s on one H100."]}